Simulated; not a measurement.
{"formula": "ScZrGa2", "space_group": "Amm2", "property": "plasma frequency and Fermi velocity", "method": {"name": "r²SCAN", "program": "The DFT code and BoltzTraP2 26.3.1", "known_error": "In our tests on 28 metals, its plasma frequencies missed the measured ones by 13% in the median and were mostly too high, most of all in the magnets Fe and FeSn, at 1.7 and 2.6 times the measured."}, "notes": ["BoltzTraP2 interpolated the bands from 424 irreducible k-points. The sums over the Fermi surface are at 300 K, without spin–orbit coupling. The plasma frequency is Drude's, unscreened. All electrons are taken to have one mean free path λ, which isn't calculated. Correlations that make electrons heavier are left out."], "structure": {"cell": {"a": 3.813, "b": 4.021, "c": 10.187}, "sites": [["Sc", "2a", 0, 0, 0], ["Zr", "2b", 0.5, 0, 0.2792], ["Ga", "2a", 0, 0, 0.7238], ["Ga", "2b", 0.5, 0, 0.5594]], "relaxed_in": "r²SCAN", "starting_structure": "a calculated one from the Alexandria database"}, "values": {"plasma_frequency_eV": 3.53, "rms_fermi_velocity_1e5_m_per_s": 3.67, "resistivity_times_mean_free_path_1e-16_ohm_m2": 15.1, "lowest_plasma_frequency_eV": 2.39, "highest_plasma_frequency_eV": 4.61, "resistivity_times_mean_free_path_along_best_axis_1e-16_ohm_m2": 8.56, "resistivity_times_mean_free_path_along_worst_axis_1e-16_ohm_m2": 32.8}, "ground_state": {"method": "r²SCAN", "program": "dft", "energy_above_hull_meV_per_atom": 19, "magnetic_order": "none"}, "notes_on_the_results": {"notes": ["The plasma frequency is 4.61 eV along a, 3.21 along c and 2.39 along b, with a root mean square of 3.53. On their own k-mesh, these sums have 0.69 states per eV and atom at the Fermi level.", "The resistivity times λ is 8.56 × 10⁻¹⁶ Ω m² along a, 19.7 along c and 32.8 along b, with a harmonic mean of 15.1."]}, "run_times": {"this_property": ["r²SCAN single point with band energies, 3 runs (4 atoms, 576 k-points): from 12 s (bands at 161 k-points) to 22 s (bands at 424 k-points) on 4 vCPUs (AMD EPYC), summing to 55 s.", "BoltzTraP2, band interpolation and Boltzmann transport, 2 runs (4 atoms, 4 bands): 4 s (161 irreducible k-points) and 4 s (424 irreducible k-points) on 4 vCPUs (AMD EPYC).", "Together these used 4.2 vCPU-minutes."]}}